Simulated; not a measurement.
{"formula": "GaSiTe", "space_group": "R-3m", "property": "electric field gradients and quadrupole couplings", "method": {"name": "r²SCAN+rVV10", "program": "dft", "known_error": "In our tests on 74 crystals, 83 quadrupole couplings of various elements lay typically 10% from the measured ones, and within 25% four times in five, though small ones can be far off."}, "notes": ["The gradients are for atoms at rest. Vzz is the tensor's principal value of largest size. A coupling is the size of eQVzz/h, for the isotope's tabulated quadrupole moment Q (Stone, IAEA, INDC(NDS)-0833, 2021).", "Spin–orbit coupling is left out, which can move the gradients at and beside Te. In our tests it moved some heavy elements' by next to nothing, and Bi's in Bi₂Se₃ by over half.", "The remaining notes are on the crystal's structure and ground state.", "Without spin–orbit coupling, a narrow gap in r²SCAN+rVV10 of a compound of Sb, Te, Hg or Tl can be too wide as well as too narrow."], "structure": {"cell": {"a": 3.982, "c": 34.869}, "sites": [["Ga", "6c", 0, 0, 0.2455], ["Si", "6c", 0, 0, 0.177], ["Te", "6c", 0, 0, 0.3841]], "relaxed_in": "r²SCAN+rVV10", "starting_structure": "a calculated one, made by putting other elements into a structure from the Materials Project or the Crystallography Open Database and relaxing it with the learned potential PET-OMat"}, "values": {"sites": {"Ga": {"Vzz_1e21_V_per_m2": -8.71, "asymmetry": 0.0, "Vzz_axis": "along c (towards a neighbouring Si)", "isotope": "69Ga", "quadrupole_coupling_size_MHz": 36.0, "highest_NQR_line_MHz": 18.0}, "Si": {"Vzz_1e21_V_per_m2": -0.7, "asymmetry": 0.0}, "Te": {"Vzz_1e21_V_per_m2": -13.9, "asymmetry": 0.0}}}, "ground_state": {"method": "r²SCAN+rVV10", "program": "dft", "energy_above_hull_meV_per_atom": 25, "magnetic_order": "none"}, "notes_on_the_results": {"notes": ["By Löwdin's projections, Ga's p orbital along the axis of Vzz holds 0.74 electrons, and the two across it 0.60 each on average. These counts move charge from anions to cations, so they compare only between sites with like neighbours, and to about 0.03 electron. In our tests an imbalance of under 0.2 electron followed the gradient poorly."]}, "run_times": {"this_property": ["r²SCAN+rVV10 single point with electric field gradients (6 atoms, 338 k-points): 12 s on 4 vCPUs (AMD EPYC).", "r²SCAN+rVV10 single point (6 atoms, 338 k-points): 14 s on 4 vCPUs (AMD EPYC).", "Together these used 1.7 vCPU-minutes."]}}